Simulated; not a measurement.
{"formula": "BaRhAuP", "space_group": "P4/nmm", "property": "Bader charges", "method": {"name": "r²SCAN, with Bader's analysis of the density", "program": "our DFT code", "known_error": "In our tests on over 100 crystals, our DFT code's and VASP's mean charges of an element differed by 0.01 e in the median, and by about 0.3 e at most, in perchlorates, where our DFT code's match a calculation with all the electrons."}, "notes": ["A Bader charge is not an oxidation state: in a salt it's usually smaller, and in an alloy it also counts how the atoms share the space.", "Our own script averages the atoms' charges, and gives any maximum of the density on a bond between two like atoms of a non-metal or metalloid to those atoms.", "Electrons between the atoms, as in an electride, count as an atom's unless the density has a maximum there.", "The values leave out spin–orbit coupling."], "structure": {"origin_choice": 2, "cell": {"a": 3.942, "c": 11.638}, "sites": [["Ba", "2c", 0.25, 0.25, 0.2613], ["Rh", "2a", 0.75, 0.25, 0], ["Au", "2b", 0.75, 0.25, 0.5], ["P", "2c", 0.25, 0.25, 0.8884]], "relaxed_in": "r²SCAN", "starting_structure": "a calculated one from the Alexandria database"}, "values": {"mean_charges_e": {"Ba": 1.26, "Rh": -0.19, "Au": -0.49, "P": -0.58}, "mean_basin_volumes_Å3": {"Ba": 26.4, "Rh": 16.6, "Au": 26.7, "P": 20.7}}, "ground_state": {"method": "r²SCAN", "program": "our DFT code", "energy_above_hull_meV_per_atom": 70, "magnetic_order": "none"}, "run_times": {"this_property": ["Our DFT code, r²SCAN single point with Bader charges (8 atoms, 486 k-points): 20 s on 4 vCPUs (AMD EPYC)."]}}